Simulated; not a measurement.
{"formula": "MgAl2O4", "space_group": "Pnma", "property": "point defect", "of": {"defect": "N on O's site", "site": ["O", "4c", 0.2992, 0.25, 0.8315]}, "method": {"name": "HSE06 supercell at one k-point, with the atoms held where r²SCAN left them after a search in PBEsol, and corrected for its size", "program": "VASP 6.6.1, with our DFT code for the band gap and the permittivities, and pydefect 0.10.1 for the correction", "known_error": "Only two deep acceptors' levels were checked, which were 0.06 and 0.13 eV deeper than measured."}, "notes": ["Each charge's spin was chosen at a k-point that splits degenerate levels, and in PBEsol unless another came close there, so a higher one may be the true one. Only the nearest neighbours are listed, so longer bonds may be left out.", "The remaining notes are on the crystal's structure and ground state.", "The measured crystal that matches it was made under high pressure, and may be only metastable at normal pressure.", "A real form can lie above another if it is made at high pressure or temperature. DFT can also misrank two forms, as r²SCAN puts rutile above anatase, and hcp Co above bcc.", "The gap in r²SCAN is typically 20 to 30% too narrow, by our tests."], "caution": "Some of these results are doubtful; see the notes after them.", "values": {"host_band_gap_eV": 7.13, "stable_charges": [1, 0, -1], "transition_levels": [{"charges": "+1/0", "above_valence_band_eV": 0.71, "below_conduction_band_eV": 6.43}, {"charges": "0/-1", "above_valence_band_eV": 1.94, "below_conduction_band_eV": 5.19}]}, "structure": {"cell": {"a": 8.661, "b": 2.784, "c": 9.932}, "sites": [["Mg", "4c", 0.2451, 0.25, 0.1524], ["Al", "4c", 0.0585, 0.25, 0.3834], ["Al", "4c", 0.0868, 0.25, 0.8967], ["O", "4c", 0.0883, 0.25, 0.5706], ["O", "4c", 0.2992, 0.25, 0.8315], ["O", "4c", 0.3799, 0.25, 0.5292], ["O", "4c", 0.4638, 0.25, 0.2838]], "relaxed_in": "r²SCAN", "starting_structure": "a measured one from the Crystallography Open Database"}, "ground_state": {"method": "r²SCAN", "program": "our DFT code", "energy_above_hull_meV_per_atom": 90, "magnetic_order": "none"}, "notes_on_the_results": {"notes": ["Charges from +1 to −1 were calculated, in a supercell of 112 atoms whose images lie 10.3 Å apart. There, at one mean-value k-point, away from Γ, VASP relaxed eleven defect structures with PBEsol, and then, with r²SCAN, the best at each charge that the defect held. A relaxation stops, often at its first step in the second functional, once it is predicted to gain under 4 meV more in the first or 8 meV in the second, and that gain is counted. One that runs out of steps may have up to 50 meV left. The size correction (after Kumagai and Oba) uses a static permittivity of 12 to 20 by axis. Of three sites it is on the one that is lowest at a charge of −1, by 0.57 and 0.81 eV in PBEsol. Its other charges were started only there, and on another site its levels may differ. Of the four sites that O has, only three were calculated.", "VASP then ran HSE06 on three of the defect's structures and on the perfect cell, with the atoms held. Those are the states that were stable in r²SCAN or might become so, and the hybrid hasn't tested any other charge. The valence-band top is the perfect cell's highest level, moved by r²SCAN's step from its k-point to the true top, and the gap of 7.1 eV is HSE06's by our DFT code.", "As the Fermi level rises through the gap, the defect's charge goes from +1 to 0, then −1. (+1/0) lies 0.71 eV above the valence-band top and 6.43 eV below the conduction-band bottom. (0/−1) lies 1.94 eV above the valence-band top and 5.19 eV below the conduction-band bottom.", "Counting from the valence-band top, the study from r²SCAN's energies, in the same gap, has (+1/0) at 1.09 eV; (0/−1) at 2.14 eV.", "At a charge of −1, it has 3 Al at 1.90 Å and 2 Mg at 2.17 Å, where O had 3 Al at 1.94 Å and 2 Mg at 2.29 Å. At a charge of 0, with one unpaired electron and 74% of the atoms' spin on one N, it has 3 Al at 1.94 to 2.07 Å and 2 Mg at 2.30 Å, where O had 3 Al at 1.94 Å and 2 Mg at 2.29 Å. At a charge of +1, with two unpaired electrons and 59% of the atoms' spin on one N, it has 3 Al at 1.95 to 2.12 Å and 2 Mg at 2.42 Å, where O had 3 Al at 1.94 Å and 2 Mg at 2.29 Å.", "At a charge of +1, HSE06 leaves a force of 0.9 eV/Å, net of any in the perfect cell, on an atom, so that state might gain up to some tenths of an eV by relaxing.", "In the study in r²SCAN, the last hole at a charge of +1 is bound hardly more deeply, if at all, than one that traps itself in the perfect crystal, which gains 1.00 eV with its self-interaction avoided. So it may belong or pass to the host, and that charge may not be stable. HSE06 often makes so wide a gap too narrow, by a few tenths of an eV or, in the widest, by over 2 eV, so levels may lie further from one edge or both than is given, and one just inside the true gap may be missed.", "The remaining notes are on the crystal's structure and ground state.", "The crystal lies 90 meV per atom above another structure of this formula, a measured one (COD 9005807) in space group Fd-3m."]}, "run_times": {"this_property": ["Our DFT code, r²SCAN single point (28 atoms, 40 k-points): 9 s on 4 vCPUs (AMD EPYC).", "Our DFT code, HSE06 single point (28 atoms, 24 k-points): 32 s on 16 vCPUs (AMD EPYC).", "Our DFT code, r²SCAN single point with band energies (28 atoms, 108 k-points, bands at 4 k-points): 39 s on 4 vCPUs (Intel Xeon).", "Our DFT code, r²SCAN DFPT Γ-point phonons, permittivity and Born charges with their ground state (28 atoms, 40 k-points, further k-points of its own for the field's response): 45 s on 16 vCPUs (AMD EPYC).", "pydefect, finite-size charge corrections, 13 runs: 2 to 3 s each on 4 vCPUs, summing to 28 s.", "Its runs, timed or not, include those on the perfect crystal, and the semilocal search for the defect's structures."]}}